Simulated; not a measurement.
{"step": "H2O* + I* → HI* + OH*", "face": "Ni(111)", "about": "Part of a network of reactions for the thermal atomic layer deposition of Ni on itself. The slab was cut from the crystal at rev-vdW-DF2's lattice (a = 3.497 Å), and is 6.1 Å thick, with its lowest 50% of atoms held. It's a magnet in rev-vdW-DF2, with up to 0.7 μB on an atom, and the learned potentials that proposed its structures take no spin. In rev-vdW-DF2's tests of this slab with Cl, CO and an adatom, a finer k-mesh than the energies' moved an energy of adsorption by up to 0.01 eV (0.8%), a wider cell (where the site was the same) by 0.007 eV (0.4%), and more held layers by 0.01 eV (0.6%), where the percentages are of those energies' mean size. r²SCAN+rVV10 makes the clean slab a stronger magnet than rev-vdW-DF2 does (0.81 μB an atom against 0.65), and can stand apart on it: counted from CH₄ and H₂, it puts a C atom 0.48 eV higher, against at most 0.13 on the pure metals without spin.", "method": "Plane-wave PAW DFT in our DFT code. rev-vdW-DF2 made the structures and vibrations, from starts that learned potentials proposed, and r²SCAN+rVV10, optB88-vdW and RPBE are single points on those structures. optB88-vdW is close kin to rev-vdW-DF2, so their agreement shows little, and RPBE has no dispersion, so it binds large fragments too weakly. A star marks what is adsorbed. Each fragment is alone in its cell on a clean face, where a film that grows is crowded and rough. Energies are electronic, with no zero-point energy unless they say so. The slab is Ni64, with its lowest 32 atoms held, in a cell of 0.85 nm² by 22.5 Å, with a dipole correction. Its k-mesh is 2×2 shifted for structures and 3×3 shifted for energies, which are extrapolated from a Gaussian smearing of 0.2 eV. Each energy had a search for lower electronic states. rev-vdW-DF2's also tested for a magnet, and the other methods have spin only where it found one. Wavenumbers are with the slab held still, so by the reduced mass the stretch of a bond to one of its atoms is too low, by up to about half where that atom is much the lighter. Reactants and products are each at their lowest found, and apart, from runs that aren't among those timed here. Atoms count as bonded within 1.22 times the sum of their covalent radii plus 0.1 Å, and hollows of different stacking aren't told apart.", "search": "The learned potential PET-MAD began 36 scans and 80 guesses with the bonds half made, and refined the lowest, which it also tried at 24 other places. Another learned potential climbed from 32 copies of the lowest tops. DFT tried 1 of the lowest paths, and a lower one may exist. Moves between sites and conformers are taken to be faster than the step. One calculator jumped between all these structures, which is the likely cause of any warning on its trajectory's energy.", "known_errors": ["Against 15 barriers of small molecules on Ru, Rh, Ir and NiAl, derived from measurements (three are those of functionals that match molecular beams, one of them RPBE), the mean absolute error was 0.41 eV (46% of the mean size) in rev-vdW-DF2, 0.50 (55%) in r²SCAN+rVV10, 0.35 (39%) in optB88-vdW and 0.16 (18%) in RPBE. On average rev-vdW-DF2 put the 7 from the gas 0.56 eV (77%) too low, the 5 splittings on the surface 0.29 eV (31%) too low and the 3 recombinations 0.28 eV (22%) too high. In rev-vdW-DF2, 29 differences between them of over 0.2 eV (0.87 on average) were 58% off, and 86% had the right sign. So rev-vdW-DF2 missed our pass mark (0.2 eV and 25%, with differences under 50% off and 85% right in sign). RPBE met it. Trends between faces are barely tested. No measured case had a halogen, a precursor or a large ligand, or was on Mo or a silicide.", "A random 162 steps were searched again on PET-MAD alone, about three times as hard and from another seed. In rev-vdW-DF2 its top was over 0.1 eV lower (about 14% of a typical barrier) in 24, and that much higher in 11. Only 10 of the lower ones were converged saddles that lead to the products, and those were at most 0.5 eV lower.", "As a test of the program alone, VASP made r²SCAN+rVV10 single points on the same structures for 1099 steps of smaller fragments without spin. Its barriers differed from our DFT code's by a mean 0.004 eV (0.6% of their mean size), and by at most 0.03."], "outcome": "The top is a saddle that was converged on DFT's forces, with a negative curvature along its mode. DFT relaxations from its two sides gave the structures before and after it. Those could stop at 0.05 eV/Å, so either may be a shelf and no true minimum.", "top_above_the_reactants_eV": {"rev-vdW-DF2": 1.83, "r²SCAN+rVV10": 1.91, "optB88-vdW": 1.81, "RPBE": 1.95, "range": "0.14 eV, 7% of their mean size (0.10 eV without RPBE)"}, "reaction_energy_eV": {"rev-vdW-DF2": 1.53, "r²SCAN+rVV10": 1.52, "optB88-vdW": 1.51, "RPBE": 1.72, "range": "0.21 eV, 13% of their mean size (0.02 eV without RPBE)", "signs": "agree"}, "rates": {"about": "By transition-state theory, at kT/h over the highest in free energy of the top and the two sides, with no tunnelling, diffusion or count of equivalent paths. Where two fragments meet, a constant is per site, and is to be multiplied by both coverages. The adsorbate's atoms vibrate harmonically on a rigid slab, with imaginary modes and those under 50 cm⁻¹ raised to that, which understates the entropy of what is loosely bound.", "°C": [200, 300, 400], "forward": {"rev-vdW-DF2_zero_point_change_to_the_top_eV": -0.15, "rev-vdW-DF2_prefactor_over_the_top_at_300_°C_per_s": "5.4e+11", "log10_rate_constant_per_s": {"rev-vdW-DF2": [-6.1, -3.0, -0.8], "r²SCAN+rVV10": [-6.9, -3.7, -1.4], "optB88-vdW": [-5.9, -2.8, -0.7], "RPBE": [-7.4, -4.1, -1.7], "range": [1.5, 1.3, 1.0], "range_without_RPBE": [1.0, 0.9, 0.7]}}, "backward": {"rev-vdW-DF2_zero_point_change_to_the_top_eV": -0.02, "rev-vdW-DF2_prefactor_over_the_top_at_300_°C_per_s": "5.4e+12", "log10_rate_constant_per_s": {"rev-vdW-DF2": [9.7, 10.2, 10.6], "r²SCAN+rVV10": [8.8, 9.5, 10.0], "optB88-vdW": [9.7, 10.3, 10.7], "RPBE": [10.4, 10.8, 11.1], "range": [1.6, 1.3, 1.1], "range_without_RPBE": [0.9, 0.8, 0.7]}}}, "in_rev-vdW-DF2": {"apart": {"H2O*": "O to 1 Ni", "I*": "I to 3 Ni", "HI*": "I to 2 Ni", "OH*": "O to 3 Ni"}, "along_the_path": {"before": {"eV_against_the_top_on_the_structures_mesh": -1.75, "parting_O1–H2_Å": 0.98, "forming_H2–I4_Å": 2.59, "bonded": "O to 1 Ni; I to 3 Ni"}, "top": {"eV_against_the_top_on_the_structures_mesh": 0.0, "parting_O1–H2_Å": 2.01, "forming_H2–I4_Å": 1.69, "bonded": "O to 2 Ni; I to 2 Ni"}, "after": {"eV_against_the_top_on_the_structures_mesh": -0.03, "parting_O1–H2_Å": 2.71, "forming_H2–I4_Å": 1.7, "bonded": "O to 2 Ni; I to 3 Ni"}}, "at_the_top": {"bonds_to_the_slab_Å": {"O1–Ni(s)": [1.99, 2.01], "I4–Ni(s)": [2.61, 2.68]}, "own_bonds_Å": {"O1–H3": 0.98, "H2–I4": 1.69}, "bader_charge_e": -0.36, "bader_charges_e": {"O1": -1.06, "H2": 0.03, "H3": 0.52, "I4": 0.14}, "work_function_eV": {"clean": 5.33, "with_it": 4.52}, "d_band_centre_of_the_bonded_atoms_when_clean_eV": -1.46, "moment_of_the_cell_μB": {"clean": 41.45, "with_it": 41.46}, "largest_move_of_a_slab_atom_Å": 0.1, "wavenumbers_cm-1": "167i 32 72 78 128 243 393 409 592 717 1712 3512", "structure_Å": "O1 0.00 0.00 1.66; H2 -0.65 -1.63 2.64; H3 0.85 -0.28 2.05; I4 -0.72 -3.30 2.38; Ni(s) -0.61 -1.03 0.05; Ni(s) 0.60 1.09 0.10; Ni(s) -1.89 -3.20 0.05; Ni(s) 0.62 -3.22 0.06"}}, "run_times": ["a search for a fragment's poses with the learned potential PET-MAD (67 atoms): 143 s on 16 vCPUs (Intel Xeon).", "a search for a step's saddles with the learned potential PET-MAD (68 atoms): 2,981 s on 16 vCPUs (AMD EPYC).", "rev-vdW-DF2 search for a saddle and its ends in our DFT code, with the learned potential PET-MAD choosing the steps, 2 runs (68 atoms): 750 to 1,223 s each on 16 vCPUs (AMD EPYC, Intel Xeon).", "rev-vdW-DF2 relaxation of a slab in our DFT code (64 atoms): 78 s on 16 vCPUs (AMD EPYC).", "rev-vdW-DF2 single point on a slab in our DFT code, with a search for lower electronic states, 3 runs (64 to 68 atoms): 132 to 168 s each on 16 vCPUs (AMD EPYC, Intel Xeon).", "r²SCAN+rVV10 single point on a slab in our DFT code, with a search for lower electronic states, 2 runs (64 to 68 atoms): 397 to 550 s each on 16 vCPUs (AMD EPYC, Intel Xeon).", "optB88-vdW single point on a slab in our DFT code, with a search for lower electronic states, 2 runs (64 to 68 atoms): 158 to 167 s each on 16 vCPUs (AMD EPYC).", "RPBE single point on a slab in our DFT code, with a search for lower electronic states, 2 runs (64 to 68 atoms): 243 to 316 s each on 16 vCPUs (Intel Xeon).", "searches for saddles and their ends with a learned potential, and not DFT (68 atoms): 19 s on one shared H100.", "rev-vdW-DF2 force constants of an adsorbate by finite differences in our DFT code (68 atoms): 707 s on 16 vCPUs (AMD EPYC)."]}